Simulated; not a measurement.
{"step": "TaF5* → TaF4* + F*", "face": "ε-TaN(10-11)", "about": "Part of a network of reactions for the thermal atomic layer deposition of TaN on itself. The slab was cut from the crystal at rev-vdW-DF2's lattice (a = 5.210, c = 2.913 Å), and is 9.2 Å thick, with its lowest 58% of atoms held and N outermost. In rev-vdW-DF2 it had the lowest surface energy of 12 endings with the film's own formula, of 4 low-index faces that aren't polar, each in its smallest cell. In rev-vdW-DF2's tests of this slab with Cl, CO and an adatom, a finer k-mesh than the energies' moved an energy of adsorption by up to 0.02 eV (0.7%), a wider cell (where the site was the same) by 0.006 eV (0.3%), and more held layers by 0.03 eV (1.1%), where the percentages are of those energies' mean size. Vibrations are taken on a rigid slab, so by the reduced mass the stretch of a bond to one of its N, other than H's, can be a quarter or more too low. The film is taken to be this form of the crystal, though it may grow in another, or be amorphous.", "method": "Plane-wave PAW DFT in our DFT code. rev-vdW-DF2 made the structures and vibrations, from starts that learned potentials proposed, and r²SCAN+rVV10, optB88-vdW and RPBE are single points on those structures. optB88-vdW is close kin to rev-vdW-DF2, so their agreement shows little, and RPBE has no dispersion, so it binds large fragments too weakly. A star marks what is adsorbed. Each fragment is alone in its cell on a clean face, where a film that grows is crowded and rough. Energies are electronic, with no zero-point energy unless they say so. The slab is Ta48N48, with its lowest 56 atoms held, in a cell of 1.12 nm² by 25 Å, with a dipole correction. Its k-mesh is 2×2 shifted for structures and 3×3 shifted for energies, which are extrapolated from a Gaussian smearing of 0.2 eV. Each energy had a search for lower electronic states. rev-vdW-DF2's also tested for a magnet, and the other methods have spin only where it found one. Wavenumbers are with the slab held still, so by the reduced mass the stretch of a bond to one of its atoms is too low, by up to about half where that atom is much the lighter. Reactants and products are each at their lowest found, and apart, from runs that aren't among those timed here. For a metal complex that any cycle doses, a whole silane, H2, O2, O3 and N2O, that is only among the forms in which it lands from the gas. Free molecules and solids were relaxed in rev-vdW-DF2 too, in cells and meshes of their own, and each method has one cutoff for them and the slab. Atoms count as bonded within 1.22 times the sum of their covalent radii plus 0.1 Å, and hollows of different stacking aren't told apart.", "search": "The learned potential PET-MAD began 18 scans and 40 guesses with the bonds half made, and refined the lowest, which it also tried at 24 other places. Another learned potential climbed from 32 copies of the lowest tops. DFT tried 2 of the lowest paths, and a lower one may exist. Moves between sites and conformers are taken to be faster than the step. One calculator jumped between all these structures, which is the likely cause of any warning on its trajectory's energy.", "known_errors": ["Against 15 barriers of small molecules on Ru, Rh, Ir and NiAl, derived from measurements (three are those of functionals that match molecular beams, one of them RPBE), the mean absolute error was 0.41 eV (46% of the mean size) in rev-vdW-DF2, 0.50 (55%) in r²SCAN+rVV10, 0.35 (39%) in optB88-vdW and 0.16 (18%) in RPBE. On average rev-vdW-DF2 put the 7 from the gas 0.56 eV (77%) too low, the 5 splittings on the surface 0.29 eV (31%) too low and the 3 recombinations 0.28 eV (22%) too high. In rev-vdW-DF2, 29 differences between them of over 0.2 eV (0.87 on average) were 58% off, and 86% had the right sign. So rev-vdW-DF2 missed our pass mark (0.2 eV and 25%, with differences under 50% off and 85% right in sign). RPBE met it. Trends between faces are barely tested. No measured case had a halogen, a precursor or a large ligand, or was on Mo or a silicide.", "In all 26 whole reactions that were checked against tabulated enthalpies (of metal halides, carbonyls and RuO₄), all four methods put the way from the gaseous precursor to the film too far uphill, by a mean 1.6 to 1.9 eV a molecule (47% to 57% of the mean size). Their spread doesn't show this error, and how it's shared among the steps is unknown.", "A random 162 steps were searched again on PET-MAD alone, about three times as hard and from another seed. In rev-vdW-DF2 its top was over 0.1 eV lower (about 14% of a typical barrier) in 24, and that much higher in 11. Only 10 of the lower ones were converged saddles that lead to the products, and those were at most 0.5 eV lower.", "As a test of the program alone, VASP made r²SCAN+rVV10 single points on the same structures for 1099 steps of smaller fragments without spin. Its barriers differed from our DFT code's by a mean 0.004 eV (0.6% of their mean size), and by at most 0.03."], "outcome": "In DFT a rough band between a minimum of the reactants and one of the products showed no saddle above both, so the top is the highest minimum on it.", "top_above_the_reactants_eV": {"rev-vdW-DF2": 0.11, "r²SCAN+rVV10": 0.14, "optB88-vdW": 0.11, "RPBE": 0.02, "range": "0.12 eV, of values near zero (0.03 eV without RPBE)"}, "top_above_the_free_molecule_eV": {"rev-vdW-DF2": -3.23, "r²SCAN+rVV10": -3.78, "optB88-vdW": -3.38, "RPBE": -2.02, "range": "1.76 eV, 57% of their mean size (0.55 eV without RPBE)", "signs": "agree"}, "reaction_energy_eV": {"rev-vdW-DF2": -1.03, "r²SCAN+rVV10": -1.05, "optB88-vdW": -1.05, "RPBE": -1.01, "range": "0.04 eV, 4% of their mean size (0.02 eV without RPBE)", "signs": "agree"}, "rates": {"about": "By transition-state theory, at kT/h over the highest in free energy of the top and the two sides, with no tunnelling, diffusion or count of equivalent paths. Where two fragments meet, a constant is per site, and is to be multiplied by both coverages. The adsorbate's atoms vibrate harmonically on a rigid slab, with imaginary modes and those under 50 cm⁻¹ raised to that, which understates the entropy of what is loosely bound.", "°C": [200, 300, 400], "forward": {"rev-vdW-DF2_zero_point_change_to_the_top_eV": -0.01, "rev-vdW-DF2_prefactor_over_the_top_at_300_°C_per_s": "3.7e+13", "log10_rate_constant_per_s": {"rev-vdW-DF2": [12.4, 12.7, 12.9], "r²SCAN+rVV10": [12.1, 12.4, 12.7], "optB88-vdW": [12.4, 12.7, 12.9], "RPBE": [13.0, 13.1, 13.1], "range": [0.9, 0.7, 0.4], "range_without_RPBE": [0.3, 0.3, 0.2]}}, "backward": {"rev-vdW-DF2_zero_point_change_to_the_top_eV": 0.0, "rev-vdW-DF2_prefactor_over_the_top_at_300_°C_per_s": "2.0e+13", "log10_rate_constant_per_s": {"rev-vdW-DF2": [1.0, 3.2, 4.8], "r²SCAN+rVV10": [0.5, 2.8, 4.4], "optB88-vdW": [0.9, 3.1, 4.7], "RPBE": [1.9, 3.8, 5.2], "range": [1.4, 1.0, 0.8], "range_without_RPBE": [0.5, 0.4, 0.4]}}, "from_the_gas": {"about": "Of an ideal gas that is trapped at every collision, and then either leaves or takes this step, on 15 sites a nm².", "collisions_per_site_and_s_at_10_Pa": [4900.0, 4400.0, 4100.0], "log10_chance_per_collision": {"rev-vdW-DF2": [0.0, 0.0, 0.0], "r²SCAN+rVV10": [0.0, 0.0, 0.0], "optB88-vdW": [0.0, 0.0, 0.0], "RPBE": [0.0, 0.0, 0.0], "range": [0.0, 0.0, 0.0], "range_without_RPBE": [0.0, 0.0, 0.0]}}}, "in_rev-vdW-DF2": {"apart": {"TaF5*": "Ta to 1 N and 4 Ta; F to 1 Ta (×3)", "TaF4*": "Ta to 1 N and 4 Ta; F to 1 Ta (×3)", "F*": "F to 1 Ta"}, "along_the_path": {"before": {"eV_against_the_top_on_the_structures_mesh": -0.11, "parting_Ta1–F3_Å": 2.19, "bonded": "Ta to 1 N and 4 Ta; F to 1 Ta (×3)"}, "top": {"eV_against_the_top_on_the_structures_mesh": 0.0, "parting_Ta1–F3_Å": 3.01, "bonded": "Ta to 1 N and 4 Ta; F to 1 Ta (×3)"}, "after": {"eV_against_the_top_on_the_structures_mesh": 0.0, "parting_Ta1–F3_Å": 3.01, "bonded": "Ta to 1 N and 4 Ta; F to 1 Ta (×3)"}}, "at_the_top": {"bonds_to_the_slab_Å": {"Ta1–N(s)": [2.08], "Ta1–Ta(s)": [2.86, 3.03, 3.56, 3.58], "F3–Ta(s)": [1.91], "F4–Ta(s)": [2.14], "F5–Ta(s)": [2.08]}, "own_bonds_Å": {"Ta1–F2": 1.88, "Ta1–F4": 2.08, "Ta1–F5": 2.09, "Ta1–F6": 1.9}, "bader_charge_e": -1.02, "bader_charges_e": {"Ta1": 2.35, "F2": -0.65, "F3": -0.67, "F4": -0.72, "F5": -0.7, "F6": -0.63}, "work_function_eV": {"clean": 4.28, "with_it": 5.44}, "d_band_centre_of_the_bonded_atoms_when_clean_eV": 0.9, "largest_move_of_a_slab_atom_Å": 0.17, "wavenumbers_cm-1": "67 73 91 104 125 145 154 175 212 242 259 341 374 396 454 569 606 632", "structure_Å": "Ta1 0.00 0.00 1.47; F2 1.59 0.83 2.03; F3 -1.00 2.84 1.44; F4 -2.01 0.49 1.21; F5 -0.90 -1.89 1.50; F6 -0.56 0.11 3.28; Ta(s) 0.69 0.44 -1.27; Ta(s) -2.73 0.36 -0.79; Ta(s) -0.58 -2.21 -0.53; Ta(s) -0.53 3.00 -0.40; N(s) 1.14 -1.14 0.15"}}, "notes": ["Another path has a saddle in rev-vdW-DF2, at +0.34 eV from this top."], "run_times": ["a search for a fragment's poses with the learned potential PET-MAD (102 atoms): 1,020 s on 16 vCPUs (AMD EPYC).", "a search for a step's saddles with the learned potential PET-MAD (102 atoms): 685 s on 16 vCPUs (Intel Xeon).", "rev-vdW-DF2 search for a saddle and its ends in our DFT code, with the learned potential PET-MAD choosing the steps, 2 runs (102 atoms): 750 to 1,417 s each on 16 vCPUs (AMD EPYC, Intel Xeon).", "rev-vdW-DF2 relaxation of a slab in our DFT code (96 atoms): 72 s on 16 vCPUs (AMD EPYC).", "rev-vdW-DF2 single point on a slab in our DFT code, with a search for lower electronic states, 3 runs (96 to 102 atoms): 51 to 1,028 s each on 16 vCPUs (AMD EPYC, Intel Xeon).", "r²SCAN+rVV10 single point on a slab in our DFT code, with a search for lower electronic states, 2 runs (96 to 102 atoms): 408 to 514 s each on 16 vCPUs (Intel Xeon).", "optB88-vdW single point on a slab in our DFT code, with a search for lower electronic states, 2 runs (96 to 102 atoms): 78 to 141 s each on 16 vCPUs (AMD EPYC, Intel Xeon).", "RPBE single point on a slab in our DFT code, with a search for lower electronic states, 2 runs (96 to 102 atoms): 71 to 153 s each on 16 vCPUs (AMD EPYC, Intel Xeon).", "searches for saddles and their ends with a learned potential, and not DFT (102 atoms): 36 s on one shared H100.", "rev-vdW-DF2 force constants of an adsorbate by finite differences in our DFT code (102 atoms): 718 s on 16 vCPUs (AMD EPYC)."]}